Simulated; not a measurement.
{"formula": "La6CoRh2Ir", "space_group": "R3", "property": "orbital make-up of the electronic states", "method": {"name": "r²SCAN, with Löwdin's projections of the states", "program": "our DFT code", "known_error": "In our tests on 61 crystals, our DFT code and VASP agreed within 0.05 eV on a centre and 1 point on a share nine times in ten, but another choice of orbitals often changes a share by 10 to 60% of itself, and typically moves a centre by 0.1 eV, or by 0.3 for an early metal's d and 0.7 for a metal's p."}, "notes": ["Our DFT code projects the states on free atoms' orbitals, made orthogonal by Löwdin's method, and our own script averages over energy, so counts and shares are approximate.", "A shell's centre is the mean energy of the middle 80% of its filled states, over all its element's atoms, and its marks are the means around their 10% and 90% points. Its count includes its share of the bonds, so a formally empty shell has one too.", "Energies are from the Fermi level, and states are counted down to −12 eV, or −17 for La 5d. A shell may have gaps between its marks, so its centre is a mean and needn't be a level. Weight in a distant band can pull a mark far out, and the centre too.", "Densities of states are of both spins, and are converged to about 5%, except beside narrow peaks and in dips. Those at the Fermi level are averaged over about 0.1 eV, so beside a steep edge they take in its tail.", "The rest of the states lies in shells that aren't named, such as most elements' outer s, or in no orbital, as between the atoms. Most metals' empty p shells aren't projected on, so their neighbours' counts and shares take in part of that weight.", "The d shell of La is wide enough to take in part of the neighbours' states, so its weight in the filled states and at the Fermi level can be too high.", "The f shell of La is empty in the free atom, so its count is mixed in from other states, and its weight in the filled states and at the Fermi level depends much on the projection.", "These states are calculated without spin–orbit coupling, which would split Ir 5d.", "The remaining notes are on the crystal's structure and ground state.", "r²SCAN puts the magnetic metals Cr, Fe and Co too low in energy beside many of their compounds, so one that has been made can seem unstable, most of all where that element is among its competing phases."], "values": {"filled_shells": {"La 5d": {"electrons_per_atom": 2.1, "centre_eV": -1.99, "lower_mark_eV": -3.4, "upper_mark_eV": -0.4}, "La 4f": {"electrons_per_atom": 0.2, "centre_eV": -1.87, "lower_mark_eV": -3.1, "upper_mark_eV": -0.4}, "Co 3d": {"electrons_per_atom": 8.0, "centre_eV": -1.32, "lower_mark_eV": -1.9, "upper_mark_eV": -1.0}, "Rh 4d": {"electrons_per_atom": 8.4, "centre_eV": -2.59, "lower_mark_eV": -3.3, "upper_mark_eV": -1.8}, "Ir 5d": {"electrons_per_atom": 8.0, "centre_eV": -2.69, "lower_mark_eV": -3.4, "upper_mark_eV": -1.8}}, "states_at_the_fermi_level_per_eV_per_atom": 0.49, "mean_states_per_eV_per_atom_in_ranges_from_the_fermi_level": {"−1.5 to 0 eV": 1.06, "−0.3 to 0 eV": 0.52, "0 to 0.3 eV": 0.57, "0 to 1.5 eV": 1.19}, "shares_at_the_fermi_level_percent": {"La 5d": 57, "La 4f": 6, "Co 3d": 6, "Rh 4d": 5, "Ir 5d": 3, "the rest": 22}, "states_at_the_fermi_level_per_eV_per_atom_of_its_element": {"La 5d": 0.47, "La 4f": 0.051, "Co 3d": 0.28, "Rh 4d": 0.13, "Ir 5d": 0.13}}, "structure": {"cell": {"a": 7.153, "c": 19.581}, "sites": [["La", "9b", -0.0006, 0.3235, 0], ["La", "9b", 0.0015, 0.6632, 0.832], ["Co", "3a", 0, 0, 0.0893], ["Rh", "3a", 0, 0, 0.2475], ["Rh", "3a", 0, 0, 0.7453], ["Ir", "3a", 0, 0, 0.585]], "relaxed_in": "r²SCAN", "starting_structure": "a calculated one from the Alexandria database"}, "ground_state": {"method": "r²SCAN", "program": "our DFT code", "energy_above_hull_meV_per_atom": 80, "magnetic_order": "none"}, "notes_on_the_results": {"notes": ["Within 1.5 eV of the Fermi level the density of states, per eV and atom and averaged over about 0.1 eV, is highest (2.86) at −1.30 eV. It stays above half of that from −1.53 to −1.12 eV, which reaches beyond those 1.5 eV. Within 1.5 eV of the Fermi level it is lowest (0.42) at +0.10 eV."]}, "run_times": {"this_property": ["Our DFT code, r²SCAN single point with density of states (10 atoms, 6×6×6 k-mesh, 11×11×11 k-mesh for the density of states): 78 s on 16 vCPUs (AMD EPYC)."]}}